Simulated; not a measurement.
{"formula": "C5H6FN3O3", "space_group": "P2_1/m", "property": "band gap", "method": {"name": "HSE06, without phonons or spin–orbit coupling, but for the values that name the coupling", "program": "dft", "known_error": "In our tests on crystals of molecules or rare-gas atoms, HSE06's gap was 2 to 4.6 eV narrower than our G₀W₀'s and 3.8 narrower than one measured band gap, though 0.3 above one edge of absorption."}, "notes": ["HSE06's band edges were sought on its k-mesh, at points where the ground state's bands lie at or near their edges, and where its own levels pointed to a narrower gap. So a place that symmetry doesn't fix is usually taken from those bands, and is only rough.", "Coordinates of k are in the reciprocal axes of the conventional cell."], "structure": {"cell": {"a": 6.788, "b": 5.876, "c": 8.326, "beta": 91.46}, "sites": [["C", "2e", 0.001, 0.25, 0.0145], ["C", "2e", 0.0101, 0.25, 0.3473], ["C", "2e", 0.1792, 0.25, 0.2657], ["C", "2e", 0.4815, 0.25, 0.7646], ["C", "2e", 0.821, 0.25, 0.2662], ["H", "2e", 0.3006, 0.25, 0.0352], ["H", "2e", 0.3242, 0.25, 0.3228], ["H", "2e", 0.3381, 0.25, 0.7008], ["H", "2e", 0.6319, 0.25, 0.5531], ["H", "2e", 0.7009, 0.25, 0.034], ["H", "2e", 0.7748, 0.25, 0.7324], ["O", "2e", 0.49, 0.25, 0.9146], ["O", "2e", 0.6594, 0.25, 0.332], ["O", "2e", 0.999, 0.25, 0.8662], ["N", "2e", 0.1732, 0.25, 0.1025], ["N", "2e", 0.6393, 0.25, 0.6757], ["N", "2e", 0.8319, 0.25, 0.1012], ["F", "2e", 0.0133, 0.25, 0.5087]], "relaxed_in": "r²SCAN+rVV10", "starting_structure": "a measured one from the Crystallography Open Database"}, "values": {"band_gap_eV": 4.42, "gap_type": "indirect", "valence_top_at": "zone-boundary point k = (0.5, 0, −0.5)", "conduction_bottom_at": "near k = (0, 0.33, 0)", "least_direct_gap_eV": 4.56, "least_direct_gap_at": "zone-boundary point k = (0, 0, 0.5)", "band_gap_with_spin_orbit_eV": 4.42}, "ground_state": {"method": "r²SCAN+rVV10", "program": "dft", "energy_above_hull_meV_per_atom": 162, "band_gap_eV": 3.52, "magnetic_order": "none"}, "notes_on_the_results": {"notes": ["Spin–orbit coupling doesn't change the gap in r²SCAN on this structure, and so is taken not to change HSE06's.", "The remaining notes are on the crystal's structure and ground state.", "Its volume ends 6% smaller than in the measured structure from which it began. The calculation leaves out thermal and zero-point expansion."]}, "run_times": {"this_property": ["HSE06 single point with band energies (36 atoms, 18 k-points, bands at 6 k-points): 18 s on 16 vCPUs (AMD EPYC).", "r²SCAN single point (36 atoms, 36 k-points): 12 s on 4 vCPUs (AMD EPYC).", "r²SCAN single point (36 atoms, 120 k-points): 10 s on 16 vCPUs (AMD EPYC).", "r²SCAN single point with band energies, 3 runs (36 atoms, 36 k-points): from 6 s (bands at 8 k-points) to 9 s (bands at 77 k-points) on 16 vCPUs (AMD EPYC), summing to 22 s.", "r²SCAN+SOC single point with band energies (36 atoms, 36 k-points, with a search for the band edges over many further k-points): 16 s on 16 vCPUs (AMD EPYC).", "Together these used 18 vCPU-minutes.", "Of these, the runs added for a study of the band edges with spin–orbit coupling (methods run: r²SCAN, r²SCAN+SOC) used 14 vCPU-minutes.", "A calculation may also rest on runs that weren't added for it."]}}